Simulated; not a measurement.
{"formula": "BaAl2Se4", "space_group": "Cccm", "property": "Bader charges", "method": {"name": "r²SCAN+rVV10, with Bader's analysis of the density", "program": "our DFT code", "known_error": "In our tests on over 100 crystals, our DFT code's and VASP's mean charges of an element differed by 0.01 e in the median, and by about 0.3 e at most, in perchlorates, where our DFT code's match a calculation with all the electrons."}, "notes": ["A Bader charge is not an oxidation state: in a salt it's usually smaller, and in an alloy it also counts how the atoms share the space.", "Our own script averages the atoms' charges, and gives any maximum of the density on a bond between two like atoms of a non-metal or metalloid to those atoms.", "The remaining notes are on the crystal's structure and ground state.", "The gap in r²SCAN+rVV10 is typically 20 to 30% too narrow, by our tests."], "values": {"mean_charges_e": {"Ba": 1.51, "Al": 2.23, "Se": -1.5}, "mean_basin_volumes_Å3": {"Ba": 27.9, "Al": 6.0, "Se": 39.0}}, "structure": {"cell": {"a": 6.192, "b": 11.353, "c": 11.385}, "sites": [["Ba", "4a", 0, 0, 0.25], ["Al", "8l", 0.0007, 0.2568, 0], ["Se", "8k", 0.25, 0.25, 0.1612], ["Se", "8l", 0.2404, 0.911, 0]], "relaxed_in": "r²SCAN+rVV10", "starting_structure": "a calculated one from the Materials Project"}, "ground_state": {"method": "r²SCAN+rVV10", "program": "our DFT code", "energy_above_hull_meV_per_atom": 0, "magnetic_order": "none"}, "run_times": {"this_property": ["Our DFT code, r²SCAN+rVV10 single point with Bader charges (14 atoms, 108 k-points): 43 s on 4 vCPUs (AMD EPYC)."]}}